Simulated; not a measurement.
{"material": "amorphous Al₂SiO₅", "defect": "H in place of O", "method": "These results are calculated by density functional theory, in the hybrid HSE06 unless a key names another functional. The film is modelled by 6 periodic cells, with no surface, which were chosen from 8 for a low energy, a wide gap and few dangling bonds. First the learned potential PET-MAD-S 1.6 quenched them from the melt at about 70 K/ps, with springs to keep hot anions from pairing. r²SCAN then aged each by keeping whichever of over 100 local disturbances lowered it, and r²SCAN+rVV10 relaxed it to zero stress. Plain r²SCAN then relaxed its atoms once more. Each site is a random O atom of a cell. The film only relaxes about the defect, and isn't melted or annealed with it, so an impurity that was there during growth may be bonded otherwise. Our plane-wave PAW DFT code relaxed each charge at fixed volume and spin, first in r²SCAN (500 eV) from distorted starts and from the neighbouring charges' structures, and then in HSE06 (450 eV) from the best of those, at the k-point (¼, ¼, ¼), with Γ too for the band edges. Spin–orbit coupling and zero-point motion are left out. Charged cells have Kumagai and Oba's correction, and vertical levels that of Gake et al., both in our own code, with the film's dielectric constants from perturbation theory in r²SCAN, at Γ in one to three of its cells.", "known_error": "In our tests, mostly on vacancies, H and main-group guests in oxides and nitrides, a site's thermodynamic level in HSE06 moved by 0.05 eV in VASP at the same structures (root mean square), by 0.2 in a cell four times as large, and by 0.2 with 60% more starts, which moved a mean of six sites by 0.1. Most hardly moved, and a few by 1 eV or more. Those starts moved HSE06's vertical levels by 0.4 eV, and formation energies in both HSE06 and r²SCAN by 0.2, apart from two sites in Si₃N₄. Where we compared them, HSE06's gaps of such cells lay from about 1.5 eV under measured ones (SiO₂ and AlN) to about 1 over (Nb₂O₅), so whether a level near an edge is in a real film's gap isn't settled.", "check_against_measurements": "In HSE06, eleven vertical levels in amorphous oxides were 0.9 eV from measured absorption, photoemission and detrapping energies (root mean square), which misses our bar of 0.6, though an absorption also has the attraction that these leave out. The error in a change was 1.2 eV, against 2.1 for predicting none. HSE06's thermodynamic levels in two silicate glasses failed against redox potentials in melts: under 80% of pairs were in order, and changes were worse than predicting none. A melt compensates each charge and these cells don't, and the errors follow the defect's charge, by about 1 eV for each unit.", "warnings": ["Some of these results are doubtful; see the notes after them."], "definitions": "A level is the Fermi level at which two relaxed charges are equal in energy, whatever barrier lies between them. A vertical level keeps the atoms of its first charge, and has no attraction between electron and hole. Each method's edges are its own highest filled and lowest empty levels of the same cell with nothing added. They can be tail states, and they and the film's own traps can lie on the miscoordinated atoms that a fast quench leaves. U is the level at which a charge gains an electron less that at which it loses one. It is given only at sites where every carrier is on or beside the defect, so its mean needn't be the difference of the mean levels. A carrier counts as spread if under about half of it lies in a sphere of 15 atoms' volume. So small a cell can't hold a shallow, hydrogen-like state. A state with no unpaired electron is spin-restricted. Each method has its own state of each charge, which is the lowest that it found, except that one with a spread carrier has to be 0.7 eV lower to count, and one with a carrier trapped elsewhere 0.5 eV. Charges that weren't tried can be lower, as the film itself can trap further carriers. A bond is any contact within 0.45 Å of the covalent radii's sum that no third atom bridges at over 80°. Formation energies have the Fermi level at the method's own valence edge, and exchange atoms with H₂ molecules and O₂ molecules. They leave out what the glass itself gained, where undoing the defect shows a gain. An atom's spin or share is that in its Voronoi cell.", "charges_tried": ["+1", "0", "−1"], "site": "4 of 6", "place_angstrom": [0.04, 0.26, 2.01], "bonds_of_the_O_that_was_there_in_r2scan": "Si at 1.64, Al at 1.89, Al at 1.89 Å", "the_host_cells_atoms_by_number_of_bonds_in_r2scan": {"Al": {"4": 18, "5": 10}, "O": {"2": 32, "3": 38}, "Si": {"4": 14}}, "structure_before_relaxing_made_from_the_r2scan_host": {"lattice_angstrom": [[10.926, -0.213, -0.21], [-0.213, 11.129, -0.059], [-0.21, -0.06, 11.373]], "positions_angstrom": {"Al1": [10.0, 1.47, 10.23], "Al2": [3.69, 10.87, 7.32], "Al3": [9.95, 1.62, 2.02], "Al4": [9.82, 5.96, 1.42], "Al5": [5.88, 5.99, 9.34], "Al6": [1.77, 3.12, 2.97], "Al7": [2.98, 7.51, 5.76], "Al8": [1.18, 3.18, 8.48], "Al9": [6.6, 6.09, 1.2], "Al10": [0.77, 9.32, 4.86], "Al11": [3.62, 2.87, 5.67], "Al12": [2.98, 0.71, 4.6], "Al13": [1.22, 1.07, 0.78], "Al14": [10.4, 7.32, 9.22], "Al15": [5.35, 3.77, 0.96], "Al16": [4.93, 5.33, 3.99], "Al17": [-0.33, 4.64, 10.4], "Al18": [6.81, 1.08, 1.18], "Al19": [8.68, 5.69, 7.91], "Al20": [7.74, 8.17, 2.34], "Al21": [1.74, 6.27, 3.67], "Al22": [2.37, 0.58, 9.77], "Al23": [8.44, 3.48, 0.31], "Al24": [7.26, 8.4, 8.08], "Al25": [7.61, 3.24, 8.7], "Al26": [5.52, 8.25, 11.41], "Al27": [3.51, 3.66, 9.93], "Al28": [5.66, 2.2, 3.63], "O29": [5.34, 9.38, 4.23], "O30": [8.39, 2.62, 10.13], "O31": [2.82, 9.08, 6.75], "O32": [9.15, 1.38, 6.06], "O33": [2.52, 2.31, 9.28], "O34": [1.54, 7.72, 4.74], "O35": [0.38, 2.98, 6.96], "O36": [2.25, 2.08, 1.72], "O37": [2.45, 2.41, 4.42], "O38": [8.39, 6.2, 6.28], "O39": [10.24, 5.56, 8.85], "O40": [7.21, 1.9, 4.26], "O41": [5.42, 5.12, 2.27], "O42": [2.62, 6.77, 0.73], "O43": [5.22, 10.34, 6.67], "O44": [9.47, 3.7, 5.05], "O45": [3.12, 6.6, 7.2], "O46": [8.81, 3.63, 7.47], "O47": [6.91, 8.36, 6.22], "O48": [1.99, 10.75, 8.23], "O49": [2.98, 0.13, 0.08], "O50": [5.92, 7.44, 8.49], "O51": [1.88, 10.49, 4.3], "O52": [1.28, 4.69, 0.01], "O53": [6.09, 6.08, 5.01], "O54": [2.08, 4.69, 8.91], "O55": [3.59, 1.15, 6.25], "O56": [0.25, 9.55, 6.5], "O57": [8.29, 6.78, 1.36], "O58": [5.67, 6.51, 10.99], "O59": [0.54, 6.9, 2.2], "O60": [9.47, 4.91, 2.76], "O61": [1.68, 9.13, 0.89], "O62": [0.85, 8.37, 8.78], "O63": [3.99, 8.98, 11.11], "O64": [6.2, 10.88, 2.12], "O65": [6.89, 9.19, 10.92], "O66": [9.0, 0.02, 10.45], "O67": [-0.01, 2.99, 3.23], "O68": [3.73, 9.89, 2.17], "O69": [4.34, 0.44, 9.05], "O70": [3.47, 6.31, 4.38], "O71": [5.65, 2.29, 1.85], "O72": [9.34, 0.54, 3.49], "O73": [4.63, 0.71, 3.82], "O74": [8.29, 2.04, 1.42], "O75": [6.45, 0.58, 10.73], "O76": [9.64, 4.75, 0.12], "O77": [10.66, 2.08, 0.48], "O78": [7.29, 4.99, 8.88], "O79": [7.94, 7.64, 3.97], "O80": [6.95, 4.37, 0.49], "O81": [-0.22, 7.35, 11.19], "O82": [8.76, 7.52, 8.55], "O83": [-0.18, 3.1, 9.56], "O84": [0.68, 0.74, 10.4], "O85": [4.88, 2.62, 10.56], "O86": [8.56, 9.61, 1.85], "O87": [3.31, 4.0, 6.83], "O88": [7.45, 10.6, 5.13], "O89": [3.81, 4.4, 0.23], "O90": [4.84, 3.52, 4.49], "O91": [6.32, 2.11, 8.43], "O92": [10.36, 9.16, 3.6], "O93": [4.47, 4.92, 8.95], "O94": [2.35, 4.79, 2.47], "O95": [0.8, 5.05, 4.48], "O96": [7.27, 10.08, 8.53], "O97": [6.11, 7.85, 1.74], "Si98": [10.36, 4.15, 3.81], "Si99": [7.41, 10.44, 10.08], "Si100": [6.18, 9.73, 5.6], "Si101": [4.96, 10.42, 3.03], "Si102": [5.49, 1.43, 9.61], "Si103": [7.39, 6.96, 5.29], "Si104": [1.37, 9.35, 7.61], "Si105": [8.31, 0.87, 4.78], "Si106": [9.75, 2.86, 6.38], "Si107": [3.23, 5.19, 7.86], "Si108": [9.76, 10.24, 2.66], "Si109": [2.5, 5.15, 0.87], "Si110": [3.16, 9.81, 0.66], "Si111": [1.21, 7.61, 0.85], "H112": [0.04, 0.26, 2.01]}}, "gap_in_hse06_ev": 5.76, "gap_in_r2scan_ev": 4.61, "levels": [{"charges": "+1/0", "above_valence_edge_in_hse06_ev": 5.16, "below_conduction_edge_in_hse06_ev": 0.6, "above_valence_edge_in_r2scan_ev": 4.22}, {"charges": "0/−1", "above_valence_edge_in_hse06_ev": 3.39, "below_conduction_edge_in_hse06_ev": 2.37, "above_valence_edge_in_r2scan_ev": 3.11, "notes_on_hse06": ["Here a carrier lies mainly on the film's atoms beyond the defect's first neighbours at charge −1, in a trap that the film has anyway or that the defect made."]}, {"charges": "+1/−1", "above_valence_edge_in_hse06_ev": 4.28, "below_conduction_edge_in_hse06_ev": 1.48, "above_valence_edge_in_r2scan_ev": 3.66, "notes_on_hse06": ["Here a carrier lies mainly on the film's atoms beyond the defect's first neighbours at charge −1, in a trap that the film has anyway or that the defect made."]}], "vertical_levels": [{"from_charge": "0", "to_charge": "+1", "above_valence_edge_in_hse06_ev": 2.05, "below_conduction_edge_in_hse06_ev": 3.7}, {"from_charge": "0", "to_charge": "−1", "above_valence_edge_in_hse06_ev": 6.25, "below_conduction_edge_in_hse06_ev": -0.49, "notes_on_hse06": ["Here it lies within the conduction band."]}], "states_in_hse06": [{"charge": "+1", "unpaired_electrons": 0, "lowest_of_the_charges_tried_at_fermi_levels": "below 4.28 eV", "formation_energy_in_hse06_ev": 1.7, "formation_energy_in_r2scan_ev": 2.74, "correction_included_in_hse06_ev": 0.22, "bonds_of_the_added_H": "Si at 1.48 Å", "unpaired_electrons_tried_in_either_method": [0], "starts": {"HSE06": 1, "r²SCAN": 9}, "largest_force_ev_per_angstrom": 0.025, "relaxed_positions_of_atoms_that_moved_over_0.15_angstrom": {"Al3": [9.8, 1.74, 2.12], "Al6": [1.75, 3.26, 3.05], "Al13": [1.5, 1.22, 0.64], "O35": [0.38, 2.91, 7.11], "O44": [9.6, 3.76, 5.13], "O51": [1.73, 10.52, 4.26], "O60": [9.52, 5.13, 2.93], "O76": [9.65, 4.69, 0.26], "O77": [10.71, 1.52, 0.68], "O83": [-0.15, 3.08, 9.75], "O92": [10.16, 9.14, 3.88], "O95": [0.96, 4.95, 4.4], "Si108": [9.69, 10.16, 2.81], "H112": [0.06, -0.21, 2.23]}}, {"charge": "0", "unpaired_electrons": 1, "carriers": "on or beside the defect", "formation_energy_in_hse06_ev": 6.87, "formation_energy_in_r2scan_ev": 6.95, "bonds_of_the_added_H": "Al at 1.76 Å", "atoms_with_most_spin": [{"atom": "Si108", "spin": 0.28, "from_the_added_atom_angstrom": 1.9, "bonds": "O at 1.57, O at 1.59, O at 1.83 Å"}, {"atom": "H112", "spin": 0.21}, {"atom": "Al3", "spin": 0.17, "from_the_added_atom_angstrom": 2.7, "bonds": "O at 1.73, O at 1.79, O at 1.81, O at 1.89 Å"}, {"atom": "O72", "spin": 0.1, "from_the_added_atom_angstrom": 3.1, "bonds": "Si at 1.68, Si at 1.83, Al at 1.89 Å"}], "other_minima": [{"uncorrected_energy_over_this_in_hse06_ev": 0.05, "unpaired_electrons": 1}, {"uncorrected_energy_over_this_in_hse06_ev": 0.5, "unpaired_electrons": 1, "carriers": "some trapped elsewhere in the film"}], "unpaired_electrons_tried_in_either_method": [1], "starts": {"HSE06": 3, "r²SCAN": 14}, "largest_force_ev_per_angstrom": 0.043, "relaxed_positions_of_atoms_that_moved_over_0.15_angstrom": {"Al3": [9.84, 1.66, 2.11], "Al13": [1.36, 0.99, 0.76], "O32": [9.08, 1.4, 6.2], "O72": [9.34, 0.64, 3.62], "O77": [10.7, 1.77, 0.61], "H112": [0.59, -0.17, 1.83]}}, {"charge": "−1", "unpaired_electrons": 0, "carriers": "some trapped elsewhere in the film", "lowest_of_the_charges_tried_at_fermi_levels": "above 4.28 eV", "formation_energy_in_hse06_ev": 10.25, "formation_energy_in_r2scan_ev": 10.06, "correction_included_in_hse06_ev": 0.24, "bonds_of_the_added_H": "Al at 1.63 Å", "shortest_new_or_shortened_unbridged_contacts_between_the_films_cations": ["Al3–Si108 at 2.38 Å"], "trapped_pairs": [{"what": "a pair of electrons", "mainly_on": [{"atom": "Al3", "share": 0.27, "from_the_added_atom_angstrom": 3.2, "bonds": "O at 1.79, O at 1.81, O at 1.83, Si at 2.38 Å"}, {"atom": "Si108", "share": 0.27, "from_the_added_atom_angstrom": 3.4, "bonds": "O at 1.59, O at 1.61, O at 1.65, Al at 2.38 Å"}, {"atom": "O72", "share": 0.1, "from_the_added_atom_angstrom": 4.5, "bonds": "Si at 1.59, Si at 1.65 Å"}]}], "other_minima": [{"uncorrected_energy_over_this_in_hse06_ev": 0.41, "unpaired_electrons": 0}], "unpaired_electrons_tried_in_either_method": [0, 2], "starts": {"HSE06": 2, "r²SCAN": 22}, "largest_force_ev_per_angstrom": 0.033, "relaxed_positions_of_atoms_that_moved_over_0.15_angstrom": {"Al1": [10.35, 1.01, 10.3], "Al3": [10.07, 1.37, 1.92], "Al5": [5.69, 6.05, 9.25], "Al6": [1.88, 3.36, 3.09], "Al7": [2.61, 7.11, 5.85], "Al8": [1.03, 2.57, 8.88], "Al12": [3.0, 0.62, 4.47], "Al13": [1.98, 1.1, 1.3], "Al14": [10.25, 7.33, 9.32], "Al18": [6.95, 1.13, 1.1], "Al22": [2.48, 0.39, 9.65], "Al25": [7.48, 3.33, 8.6], "O29": [5.57, 9.48, 4.12], "O30": [8.07, 2.77, 10.08], "O31": [2.56, 8.33, 7.03], "O32": [8.88, 1.47, 6.41], "O33": [2.63, 2.14, 9.61], "O34": [1.36, 7.55, 4.66], "O35": [0.3, 2.74, 7.3], "O36": [2.64, 2.6, 1.72], "O39": [10.12, 5.55, 8.98], "O42": [2.54, 6.83, 0.55], "O43": [4.74, 9.68, 6.69], "O44": [9.76, 3.47, 5.1], "O45": [2.22, 5.85, 6.93], "O48": [2.23, 10.48, 8.13], "O51": [2.3, 10.21, 4.79], "O54": [1.93, 4.25, 9.0], "O55": [3.79, 1.09, 6.13], "O60": [9.52, 4.93, 2.95], "O62": [0.63, 8.49, 8.96], "O64": [6.2, 10.92, 1.94], "O67": [0.02, 2.92, 2.99], "O71": [5.82, 2.35, 1.83], "O72": [8.91, -0.28, 4.46], "O74": [8.5, 2.03, 1.25], "O76": [9.68, 4.66, 0.26], "O77": [11.22, 1.1, 0.58], "O78": [7.08, 5.06, 8.73], "O81": [-0.37, 7.39, 11.27], "O83": [-0.32, 2.93, 9.97], "O84": [0.71, 0.73, 9.45], "O86": [8.56, 9.6, 2.03], "O87": [3.6, 3.66, 7.04], "O88": [6.63, 11.11, 5.88], "O91": [6.24, 2.15, 8.28], "O92": [10.73, 9.51, 3.41], "O93": [4.18, 5.09, 8.97], "O94": [2.5, 5.01, 2.41], "O95": [1.01, 4.72, 4.23], "Si98": [10.43, 3.95, 3.76], "Si100": [5.95, 9.68, 5.7], "Si104": [1.33, 9.13, 7.65], "Si105": [8.02, 0.8, 5.22], "Si106": [9.76, 2.81, 6.57], "Si107": [2.93, 4.85, 7.86], "Si108": [9.51, 10.45, 3.01], "H112": [2.01, 0.31, 2.72]}}], "notes_on_the_results": {"warnings": ["HSE06 often shares a hole between two O in silica, as at five of our six sites of Al there, where spin resonance finds it on one."]}}